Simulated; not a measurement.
{"formula": "Rb3NpF6", "space_group": "P2_1/c", "property": "refractive index and optical absorption", "method": {"name": "r²SCAN by independent particles, moved to HSE06's gap, without excitons, local fields, phonons or spin–orbit coupling", "program": "dft", "known_error": "We have no test on magnets, and in our tests on 54 other crystals with direct gaps over 1.2 eV, it missed the refractive index measured below the gap by 3% on average."}, "notes": ["Spin–orbit coupling, which is left out, splits a partly filled f shell, and may change the gap and this spectrum markedly.", "The onsets share the error of HSE06's gap. We have no test on such magnets, and in our tests on four magnetic dioxides of actinides HSE06 missed the measured gap by 0.3 eV on average.", "The remaining notes are on the crystal's structure and ground state.", "A partly filled 5f shell has several states in r²SCAN, and a calculation can end in one that is up to 0.1 eV per atom above the lowest, with another gap and another ranking of the magnetic orders.", "The ground state's moments on neptunium are the spins alone, without the orbital moments that spin–orbit coupling brings. The real moments on neptunium, and their order, may be quite different, or they may vanish.", "r²SCAN puts the filled 5f levels of neptunium too high and the empty ones too low, so the real gap may be much wider than r²SCAN's, as it was by 1.5 to 2 eV in our tests of three dioxides.", "With spin–orbit coupling a gap in r²SCAN is usually too narrow, so it needn't be nearer the real one than the gap without.", "r²SCAN can choose the wrong magnetic order, or give one to a crystal that really has none."], "caution": "Some of these results are doubtful; see the notes after them.", "structure": {"cell": {"a": 6.681, "b": 6.949, "c": 11.389, "beta": 123.44}, "sites": [["Rb", "2a", 0, 0, 0], ["Rb", "4e", 0.2166, 0.0546, 0.7417], ["Np", "2d", 0.5, 0, 0.5], ["F", "4e", 0.1702, 0.1809, 0.4456], ["F", "4e", 0.2403, 0.7387, 0.4177], ["F", "4e", 0.397, 0.0652, 0.2738]], "relaxed_in": "r²SCAN", "starting_structure": "a calculated one from the Alexandria database"}, "values": {"refractive_index_at_long_wavelengths": 1.46, "electronic_permittivity": 2.13, "refractive_index_at_589_nm": 1.47, "refractive_index_at_589_nm_by_polarisation": {"at 16° from c": 1.46, "along b": 1.46, "at 49° from a": 1.49}, "birefringence_at_long_wavelengths": 0.024, "birefringence_at_589_nm": 0.031, "abbe_number": null, "onset_of_direct_absorption_at_1_per_μm_eV": 4.51, "onset_above_band_gap_eV": 2.08, "onset_of_direct_absorption_at_10_per_μm_eV": 4.81, "direct_absorption_at_589_nm_per_μm": 0, "efficiency_of_an_ideal_solar_cell_0.5_μm_thick_by_direct_absorption_percent": 1.3}, "ground_state": {"method": "r²SCAN", "program": "dft", "energy_above_hull_meV_per_atom": 47, "magnetic_order": "ferromagnetic", "kind_of_order_is_decided_in_this_method": false}, "notes_on_the_results": {"notes": ["Every transition is moved up by 1.34 eV, which makes the least direct gap 2.43 eV, as in HSE06. That is also its band gap.", "The transition across r²SCAN's least direct gap, at Γ, is weak: its Kane energy 2|p|²/m is 0.01 eV, as a mean over polarisations. That is summed over the 2 transitions within about 0.03 eV of the lowest. No transition at that point up to 3.0 eV higher has a mean Kane energy of 1 eV.", "Direct absorption that is under 1 per μm, but can still matter in a thick piece, begins at the least direct gap of 2.43 eV.", "Some polarisation reaches 1 per μm at 4.44 eV, and at 4.74 eV all of them do, a spread of 0.30 eV. The first polarisation lies at 46° from a and the last at 16° from c, 86° apart.", "Up to 9 eV, the mean ε₂, smoothed by 0.1 eV, has a peak of 0.81 at 4.9 eV.", "The mean index rises by 0.0112 from 656 to 486 nm, for an Abbe number of 42.2, which doesn't count, since the crystal absorbs at or near those wavelengths.", "Sunlight (AM1.5G) offers 7.2 mA/cm² above the band gap of 2.43 eV, of which a film 500 nm thick on a mirror, with no reflection at its front, absorbs 0.7. With only the radiative loss of a perfect absorber with that gap, a film's efficiency would be 1.3%. That is as uncertain as the absorption near the edge.", "The shift exceeds the gap that it corrects, so the strength of the absorption near the edge is uncertain. Where that absorption is strong, the index is uncertain too, even at long wavelengths. In a magnet one shift for all transitions is crude, and those within an ion's own shell, which colour many such crystals, are missing. With Np, spin–orbit coupling could lower the edge by anything from almost nothing to about 1.2 eV, and no value from this spectrum is corrected for that. If p, d or f levels of Np form a band edge, spin–orbit coupling mixes them, which can brighten a weak or forbidden transition, though not one that parity forbids, and can shrink the spread between polarisations. r²SCAN misplaces the f levels of Np, so the transitions from or to them are unreliable.", "The remaining notes are on the crystal's structure and ground state.", "The magnetic order is undecided, since the lowest states are too close to rank with confidence.", "The gap depends on the order: in r²SCAN and on the same k-points, another state, with opposed spins and no net moment, has a gap that is 0.05 eV wider."]}, "run_times": {"this_property": ["HSE06 single point with band energies (20 atoms, 18 k-points, bands at 6 k-points, spin-polarised): 16 min on 16 vCPUs (Intel Xeon).", "PBEsol+U single point, 2 runs (20 atoms, 8 k-points, spin-polarised): 16 to 22 s each on 4 vCPUs.", "PBEsol+U search for the lowest filling of the orbitals (20 atoms, 8 k-points, spin-polarised, light settings): 67 s on 4 vCPUs (AMD EPYC).", "HSE06 single point with band energies, with its SCF unconverged, 2 runs (20 atoms, 18 k-points, bands at 6 k-points, spin-polarised): 2.1 to 4.6 min each on 16 vCPUs (AMD EPYC).", "r²SCAN single point with independent-particle optics, 2 runs (20 atoms, 96 k-points, spin-polarised): 2.0 min (1 k-point for the optics, 53 empty bands) and 12 min (107 empty bands, k·p interpolation between the k-points) on 16 vCPUs (AMD EPYC).", "Together these used 9.8 vCPU-hours."]}}